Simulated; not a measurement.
{"formula": "Ca5Al2P6", "space_group": "Pbam", "property": "point defect", "of": {"defect": "Se on P's site", "site": ["P", "4h", 0.1594, 0.1008, 0.5]}, "method": {"name": "r²SCAN supercell at one k-point, searched from several starting structures in PBEsol, corrected for its size, and set against HSE06's band edges", "program": "VASP 6.6.1, with our DFT code for the band edges and the permittivity, and pydefect 0.10.1 for the correction"}, "notes": ["Charges from +1 to −1 were calculated, in a supercell of 78 atoms whose images lie 11.1 Å apart. There, at one mean-value k-point, away from Γ, VASP relaxed twelve defect structures with PBEsol, and then, with r²SCAN, the best at each charge that the defect held. A relaxation stops, often at its first step in the second functional, once it is predicted to gain under 4 meV more in the first or 8 meV in the second, and that gain is counted. One that runs out of steps may have up to 50 meV left. The size correction (after Kumagai and Oba) uses a static permittivity of 14.8 to 16.6 by axis. Of three sites it is on the one that is lowest at a charge of +1, by 0.31 and 0.95 eV in PBEsol. Its other charges were started only there, and on another site its levels may differ.", "Only the nearest neighbours are listed, so longer bonds may be left out."], "caution": "Some of these results are doubtful; see the notes after them.", "values": {"host_band_gap_eV": 1.19, "stable_charges": null, "transition_levels": [{"charges": "+1/0", "above_valence_band_eV": null, "below_conduction_band_eV": null}, {"charges": "0/-1", "above_valence_band_eV": null, "below_conduction_band_eV": null}], "formation_energy_with_fermi_level_at_valence_band_top_eV": {"+1": 0.43, "0": null, "-1": 2.12}, "formation_energy_with_fermi_level_in_mid_gap_eV": null, "growth_for_these_energies": {"favours_the_defect": "most", "chemical_potentials_from_elements_at_0_K_eV": {"Se": -2.49, "P": -0.41}, "in_equilibrium_with": ["the phases into which the crystal would decompose, in its place", "solid CaP from the Materials Project", "solid CaSe from the Materials Project"]}, "unpaired_electrons": {"+1": 0, "0": 1, "-1": 0}}, "structure": {"cell": {"a": 11.111, "b": 12.765, "c": 4.026}, "sites": [["Ca", "2a", 0, 0, 0], ["Ca", "4g", 0.0891, 0.2536, 0], ["Ca", "4g", 0.1782, 0.5101, 0], ["Al", "4h", 0.1707, 0.7115, 0.5], ["P", "4g", 0.1592, 0.8134, 0], ["P", "4h", 0.0139, 0.4121, 0.5], ["P", "4h", 0.1594, 0.1008, 0.5]], "relaxed_in": "r²SCAN", "starting_structure": "a calculated one from the Alexandria database"}, "ground_state": {"method": "r²SCAN", "program": "our DFT code", "energy_above_hull_meV_per_atom": 12, "magnetic_order": "none"}, "notes_on_the_results": {"notes": ["Aligned by the mean electrostatic potential, HSE06's valence-band top lies 0.26 eV below r²SCAN's, and its conduction-band bottom 0.13 eV above r²SCAN's, whose gap is 0.81 eV with the supercell's settings. Unless it is said below, a deep level stays put while those edges move, so its depth changes by that edge's shift.", "At a charge of +1, it has 1 Al at 2.51 Å and 4 Ca at 3.00 Å, where P had 1 Al at 2.36 Å and 4 Ca at 2.91 to 2.94 Å. At a charge of −1, it has 1 Al at 2.73 Å and 6 Ca at 2.95 to 3.04 Å, where P had 1 Al at 2.36 Å and 6 Ca at 2.91 to 2.97 Å. At a charge of 0 the defect has the localised electron. It is shared by two P that were already bonded, and hold 28% and 26% of its orbital. Their bond lengthens from 2.26 to 2.61 Å. The first P's bond to Al, of 2.59 Å, shortens by 0.15 Å, and its 6 bonds to Ca, of 2.97 to 3.09 Å, change by between −0.12 and +0.03 Å.", "These energies put the crystal 12 meV per atom above its competing phases of other formulas, which is within the functional's error, so it is taken as level with them, which narrows the chemical potentials' range or fixes them.", "The following capture's numbers are only for information, and aren't settled, since the energy of one of its two charges isn't. At a charge of 0 the defect can capture a hole from the valence-band top, which frees 0.79 eV. The atoms then move, by 2.2 amu^½ Å in mass-weighted distance, and give 0.60 eV to phonons, so the emission peaks at 0.20 eV. Of that relaxation, 0.07 eV is the correction for the cell's size, mostly for the ions' polarisation beyond it. The motion and its forces are only those within the cell. By the forces that set off that motion, the phonons' mean energy is 32 meV, and so the Huang–Rhys factor is 19. That makes the band 0.32 eV wide at half its height in the cold, and 0.44 eV at 300 K. The two states' parabolas cross 0.02 eV up, which is the classical barrier to capture without light. Any error in HSE06's gap passes into these energies.", "At a charge of 0 the electron is loosely trapped. In our tests such ones came out up to 1.1 eV deeper than in HSE06, so that charge's energy and levels aren't settled. That charge may be the lowest in mid-gap, so the energy there isn't settled.", "These numbers aren't settled, and are only for information. The charges that came out stable are +1, 0 and −1. With the Fermi level at the valence-band top, the formation energy came out at 1.23 eV at a charge of 0. A localised carrier's energy is from an orbital of the distorted cell without it, and moves with its band edge from r²SCAN to HSE06. Counted from the valence-band top, the runs put the level (+1/0) at 0.79 eV and the level (0/−1) at 0.89 eV. In mid-gap the formation energy came out at 1.03 eV.", "The remaining notes are on the crystal's structure and ground state.", "At its size, the gap in r²SCAN is typically 20 to 40% too narrow, by our tests, and can be under half the real one."], "on_the_method": {"known_error": "Twenty donors' levels were 0.15 eV from measured ones on average, but the seven deeper than 0.1 eV were 0.4 off and the worst 1.4; formation energies were 0.5 eV off for Schottky and Frenkel pairs, nearly all in halides, and a like calculation of neutral oxygen vacancies was 0.8 eV off."}}, "run_times": {"this_property": ["Our DFT code, r²SCAN single point (26 atoms, 20 k-points): 8 s on 4 vCPUs (AMD EPYC).", "Our DFT code, HSE06 single point with band energies (26 atoms, 32 k-points, bands at 2 k-points): 3.2 min on 32 vCPUs (AMD EPYC).", "Our DFT code, r²SCAN single point with band energies (26 atoms, 63 k-points, bands at 4 k-points): 7 s on 16 vCPUs (AMD EPYC).", "Our DFT code, r²SCAN DFPT Γ-point phonons, permittivity and Born charges with their ground state (26 atoms, 48 k-points, 144-point k-mesh for the density and further k-points of its own for the field's response): 5.3 min on 16 vCPUs (AMD EPYC).", "pydefect, finite-size charge corrections, 18 runs: 2 to 3 s each on 4 vCPUs, summing to 46 s.", "Its runs, timed or not, include those on the perfect crystal, and any on an element, but not those behind its hull of competing phases."]}}